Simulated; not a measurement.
{"formula": "MnIO2", "space_group": "R-3m", "property": "optical response and colour of a metal", "method": {"name": "r²SCAN+U (U = 1.7 eV on Mn)", "program": "dft", "known_error": "In our tests on 21 metals, its reflectance near 633 nm missed the measured one by 4 percentage points in the median, but by 19 to 28 in copper, TiN and AuAl₂, and in an earlier test by 38 in VN."}, "notes": ["The spectrum is that of independent particles, without local fields or spin–orbit coupling. The free electrons' damping isn't calculated, but taken as 0.1 eV. The transitions between bands are smeared by 0.1 eV, and their lifetimes, which would smooth peaks and dips, are left out.", "These are the figures of the magnetic order that is given, and can change much with that order. The plasma energy and colour can be far off if the moments are false.", "The lowest plasmon is taken as the first energy at which ε₁ rises through zero with an ε₂ under 2, or under 5 if that zero is sharp. The strongest peak of energy loss can lie far higher.", "The remaining notes are on the crystal's structure and ground state.", "r²SCAN+U can choose the wrong magnetic order, or give one to a crystal that really has none."], "caution": "The crystal's structure or ground state is in some doubt; see the notes after the results.", "values": {"unscreened_plasma_energy_of_free_electrons_eV": 3.65, "least_unscreened_plasma_energy_over_polarisations_eV": 0.51, "polarisation_of_plasmon_and_onset": "across c", "lowest_plasmon_eV": 2.67, "interband_onset_eV": null, "width_of_clear_window_above_plasmon_eV": 0.0, "reflectance_percent": {"450 nm": 20, "550 nm": 48, "633 nm": 54, "650 nm": 55}, "permittivity_at_633_nm": {"ε1": -1.7, "ε2": 1.8}, "dip_in_reflectance": {"wavelength_nm": 410, "reflectance_percent": 18}, "interband_ε2": {"0.5 eV": 14, "0.75 eV": 18, "1 eV": 20, "1.25 eV": 13, "1.5 eV": 9.5, "2 eV": 1.6, "3 eV": 2.8, "5 eV": 2.8}, "plasmonic_quality_−ε1/ε2_at_633_nm": 0.93, "colour_CIELAB": {"L*": 73, "a*": 0, "b*": 34, "C*": 34}, "sunlight_absorbed_by_an_opaque_piece_percent": 48, "daylight_through_a_10_nm_film_percent": 71, "width_of_hyperbolic_range_eV": 0.64, "absorption_of_a_small_sphere_in_water_um2_per_um3": {"400 to 700 nm": 36, "700 to 1350 nm": 10}, "mean_interband_ε2_from_800_to_2500_nm": 15}, "structure": {"cell": {"a": 3.365, "c": 18.75}, "sites": [["Mn", "3a", 0, 0, 0], ["I", "3b", 0, 0, 0.5], ["O", "6c", 0, 0, 0.3868]], "relaxed_in": "r²SCAN+U (U = 1.7 eV on Mn)", "starting_structure": "a calculated one from the Alexandria database"}, "ground_state": {"method": "r²SCAN+U", "program": "dft", "energy_above_hull_meV_per_atom": 319, "magnetic_order": "antiferromagnetic"}, "notes_on_the_results": {"notes": ["A reflectance is a flat surface's at normal incidence, and the colour is that of its mirror reflection in daylight. They and ε are means over polarisations. The film is free-standing, and the sunlight is AM1.5G. The sphere is far smaller than the wavelength, and a value for a range is a mean over photon energy. The dip is the lowest clear local minimum from 390 to 750 nm, and its place is only rough.", "The crystal is so anisotropic that the film is calculated from the whole tensor of ε, and not from its mean. The film's value is the daylight that passes through flat grains which are much wider than the wavelength, averaged over all their orientations, for unpolarised light that falls face on. A single crystal 10 nm thick would pass 61 to 80%, depending on its orientation. A film whose grains are far smaller than its thickness would pass 69%, by Bruggeman's effective medium. We haven't tested either model of the grains against a measured film, and grains of a size between them can give a value outside both.", "The free electrons' plasma energy is 3.65 eV (4.5 across c and 0.5 along c). The plasmon is given for light polarised across c, where the crystal conducts best. With the transitions between bands, the lowest plasmon lies at 2.67 eV, where that polarisation's ε₁ rises through zero and ε₂, with the free electrons' part, is 1.7. By axis, the lowest plasmons are: 2.67 eV across c and 1.68 eV (a zero at 1.18 eV is too damped) along c.", "Up to 8 eV, the mean ε₂ of the transitions between bands has local peaks of 23 at 0.9 eV, 7.2 at 4.2 eV and 5.8 at 7.1 eV. For light polarised across c, the ε₂ of the transitions between bands is already over 1 at 0.3 eV, the lowest energy that is looked at, so no onset is given. It is over 1 at the plasmon, so no clear window, in which it would stay under 1, opens there.", "At 633 nm, by axis, ε is −4.9 + 2.2i across c and 4.8 + 1.0i along c. Depending on the polarisation, it reflects 74% across c and 15% along c, a contrast of 59 points.", "Between 0.5 and 5 eV, a small sphere of it in water absorbs with its most prominent peak at 2.18 eV, where its cross-section for each volume is 86 μm² per μm³ and ε is −3.1 + 1.7i for the polarisation that absorbs most. The sphere's plasmon needs ε₁ near −3.5 and a small ε₂.", "From 1.72 eV to 2.36 eV the crystal is hyperbolic: ε₁ is negative for one polarisation and positive for another, and in both larger in size than ε₂. The loss matters least at 1.82 eV, where ε is −7.2 + 2.6i across c and 3.1 + 1.1i along c. Its lower end is set by the positive ε₁, and just beyond it ε is 0.94 + 1.2i along c. Its upper end is set by the negative ε₁, and just beyond it ε is −1.4 + 1.4i across c. The next widest such range is from 0.30 to 0.63 eV.", "The remaining notes are on the crystal's structure and ground state.", "The crystal comes out as a metal with its U, which suits insulators: a U favours moments, and an order of charges or orbitals that would open a gap can be missed."]}, "run_times": {"this_property": ["r²SCAN+U single point with independent-particle optics (8 atoms, 2,000 k-points, 93 bands, k·p interpolation between the k-points, spin-polarised): 96 s on 16 vCPUs (Intel Xeon)."]}}